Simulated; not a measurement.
{"formula": "Ba6Sb3O2", "space_group": "I4/mmm", "property": "Mössbauer parameters", "of": {"nucleus": "121Sb"}, "method": {"name": "r²SCAN+rVV10", "program": "dft", "known_error": "In our tests its isomer shifts missed 16 measured ones by 0.5 mm/s on average, and its quadrupole couplings missed 83 measured ones of various elements, three of them Sb's, by 10% in the median."}, "notes": ["The parameters are for atoms at rest. Velocities are for the γ ray of 37.13 keV. The coupling is eQVzz, for the ground level's tabulated quadrupole moment Q of −543 mb (Stone, IAEA, INDC(NDS)-0833, 2021). A site's number counts its element's sites in the structure's order.", "The isomer shift is against InSb, from the density at the nucleus by a straight line that is fitted to the measured shifts of 16 sites. In our tests that line put InSb itself at +0.47 mm/s, and not at zero. How well it ranks similar crystals hasn't been tested.", "Spin–orbit coupling is left out, which can move the gradients at and beside Sb. In our tests it moved some heavy elements' by next to nothing, and Bi's in Bi₂Se₃ by over half."], "caution": "Some of these results are doubtful; see the notes after them.", "values": {"sites": {"Sb1": {"isomer_shift_mm_per_s": 0.88, "quadrupole_coupling_mm_per_s": -1.3, "Vzz_1e21_V_per_m2": 2.96, "asymmetry": 0, "Vzz_axis": "along c"}, "Sb2": {"isomer_shift_mm_per_s": 0.83, "quadrupole_coupling_mm_per_s": 0.7, "Vzz_1e21_V_per_m2": -1.59, "asymmetry": 0, "Vzz_axis": "along c (towards a neighbouring Ba)"}}, "mean_isomer_shift_mm_per_s": 0.84}, "structure": {"cell": {"a": 5.273, "c": 27.961}, "sites": [["Ba", "4e", 0, 0, 0.3044], ["Ba", "8g", 0, 0.5, 0.0852], ["Sb", "2a", 0, 0, 0], ["Sb", "4e", 0, 0, 0.1744], ["O", "4e", 0, 0, 0.3947]], "relaxed_in": "r²SCAN+rVV10", "starting_structure": "a calculated one from the Alexandria database"}, "ground_state": {"method": "r²SCAN+rVV10", "program": "dft", "energy_above_hull_meV_per_atom": 56, "magnetic_order": "none"}, "notes_on_the_results": {"notes": ["At Sb2, a coarser mesh of k-points changes the quadrupole coupling by 0.05 mm/s.", "By Löwdin's projections, Sb1's valence shell holds 1.52 s and 3.88 p electrons, of which the p orbital along the axis of Vzz holds 1.23 electrons, and the two across it 1.33 each on average; Sb2's valence shell holds 1.56 s and 3.90 p electrons, of which the p orbital along the axis of Vzz holds 1.30 electrons, and the two across it 1.30 each on average. These counts move charge from anions to cations, so they compare only between sites with like neighbours, and to about 0.03 electron. In our tests an imbalance of under 0.2 electron followed the gradient poorly. In a few test crystals an s electron was worth about −19 mm/s of shift, and a p electron +1."]}, "run_times": {"this_property": ["r²SCAN+rVV10 single point with electric field gradients, 2 runs (11 atoms): 12 s (256 k-points) and 14 s (576 k-points) on 16 vCPUs (AMD EPYC).", "r²SCAN+rVV10 single point (11 atoms, 256 k-points): 16 s on 16 vCPUs (AMD EPYC).", "Together these used 11 vCPU-minutes."]}}